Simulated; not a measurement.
{"material": "amorphous Si₇₁P₁₈Ca₁₁ oxide", "nominal_atomic_percent": {"Ca": 3.69, "O": 66.44, "P": 6.04, "Si": 23.83}, "how_its_cells_were_made": "The learned potential PET-MAD-S 1.6 cooled 6 melts of about 100 atoms (starting temperature 3900 to 4400 K) at 85 to 96 K/ps, with its pressure corrected to DFT's, to 45% of their starting temperature, and then to 300 K in a few ps. VASP, in r²SCAN+rVV10 without spin, then relaxed each glass's atoms and volume at 0 K. Springs kept the hot anions from pairing. So fast a quench leaves more disorder than a real glass has, and the composition may really crystallise or unmix.", "cell": "Number 1 of 6. One cell's values scatter about the glass's.", "atoms_in_the_cell": {"Ca": 4, "O": 67, "P": 6, "Si": 24}, "structure": {"method": "A learned potential's quench, last relaxed in r²SCAN+rVV10 by our DFT code.", "cubic_cell_side_angstrom": 11.41, "positions_angstrom": {"Ca": [[4.58, 7.29, 6.04], [8.09, 7.57, 6.64], [0.55, 7.71, 6.77], [2.5, 5.13, 3.97]], "O": [[0.61, 1.31, 5.27], [0.77, 5.77, 5.22], [7.84, 10.9, 5.4], [9.56, 11.24, 0.78], [2.15, 4.57, 1.9], [10.37, 8.75, 1.01], [10.97, 2.91, 3.58], [10.81, 3.67, 6.1], [2.79, 10.77, 0.84], [4.68, 0.23, 2.33], [1.08, 9.2, 11.1], [10.44, 4.67, 1.53], [8.16, 9.27, 11.1], [8.25, 4.59, 11.28], [0.13, 2.52, 9.06], [4.23, 2.59, 7.31], [5.31, 11.16, 4.82], [2.14, 3.94, 8.06], [5.77, 4.84, 0.79], [5.68, 7.18, 11.04], [5.14, 9.3, 9.37], [9.94, 2.64, 11.21], [8.41, 9.38, 7.98], [2.53, 0.74, 6.7], [2.91, 0.89, 4.24], [7.46, 0.37, 10.81], [1.99, 8.53, 2.18], [5.49, 5.08, 9.5], [3.31, 8.12, 10.78], [9.7, 10.83, 9.6], [9.42, 9.9, 3.06], [4.85, 0.58, 11.09], [2.72, 10.02, 9.22], [8.88, 2.5, 8.85], [3.86, 9.13, 7.16], [7.37, 1.43, 7.05], [8.69, 3.27, 2.27], [10.03, 6.32, 6.59], [3.26, 7.33, 4.0], [6.98, 9.59, 3.37], [1.3, 8.8, 4.67], [5.28, 3.38, 2.81], [6.2, 6.41, 7.21], [10.18, 4.72, 9.59], [1.77, 3.62, 10.75], [3.42, 9.78, 3.72], [9.65, 0.05, 7.25], [6.26, 2.11, 9.39], [8.65, 7.95, 4.43], [7.91, 6.01, 9.03], [9.33, 6.89, 11.01], [6.24, 8.77, 5.74], [4.5, 11.38, 8.18], [6.99, 3.94, 7.68], [3.99, 3.11, 0.61], [3.51, 5.5, 11.16], [8.16, 7.93, 1.94], [6.37, 2.43, 0.67], [2.63, 1.65, 9.19], [3.7, 5.12, 6.13], [5.14, 9.59, 0.62], [1.52, 7.63, 8.79], [10.96, 9.45, 7.87], [9.39, 1.6, 5.26], [9.74, 5.1, 4.19], [2.43, 2.98, 5.52], [0.45, 10.61, 1.93]], "P": [[4.04, 9.89, 8.41], [9.68, 10.16, 8.15], [8.32, 8.78, 3.26], [5.34, 3.43, 1.36], [2.41, 8.56, 3.72], [2.12, 1.47, 5.42]], "Si": [[10.33, 10.2, 1.73], [8.53, 0.65, 6.24], [6.54, 10.07, 4.94], [8.93, 5.58, 10.18], [1.67, 2.98, 9.3], [5.09, 5.66, 10.95], [6.23, 1.38, 10.83], [3.21, 3.82, 6.84], [10.7, 5.29, 5.57], [1.58, 9.74, 1.12], [8.97, 8.13, 0.51], [9.27, 3.73, 0.81], [3.55, 1.27, 7.94], [4.85, 8.54, 10.84], [9.98, 4.07, 2.99], [4.11, 11.23, 3.77], [2.74, 4.25, 0.49], [8.71, 10.79, 10.89], [4.37, 11.0, 0.86], [10.15, 3.08, 9.65], [6.58, 5.37, 8.32], [10.75, 2.42, 5.1], [2.01, 8.61, 9.89], [7.37, 2.5, 8.26]]}}, "density": {"method": "The volume that VASP's r²SCAN+rVV10 gave after the learned potential's quench.", "known_error": "It was 4% from the measured density (root mean square) in 45 oxide glasses and dense films.", "g_per_cm3": 2.34}, "thermal_conductivity": {"method": "Calculated by the harmonic theory of Allen and Feldman, in r²SCAN+rVV10 without spin, by our plane-wave PAW DFT code. That relaxed the cell's atoms again at its volume, to 0.003 eV/Å, and found its force constants by perturbation theory, at 500 eV and Γ. They were interpolated to 4×4×4 wavevectors, with the long-ranged forces of the Born charges. A mode's diffusivity sums its couplings to the others by the heat flux, and we gave that sum's delta function a Gaussian's standard deviation of 1.4 meV, which is four spacings of the lower half of the modes. The modes have Bose–Einstein statistics, and the structure is frozen at every temperature. Anharmonicity, the long free paths of sound waves, any electrons' heat and a film's interfaces are left out.", "known_error": "It usually reads low, and it failed its check on films. For about 55 bulk oxide glasses at room temperature, it gave a median 0.8 of the measured value, and 0.65 to 1.1 for eight in ten. About a quarter of those were measured as diffusivities, which we multiplied by our own heat capacities. For 19 oxide and nitride films the median was 0.8 too, but that range was 0.5 to 1.6, and it predicted the changes between one laboratory's films no better than assuming none. In–Zn and In–Ga–Zn oxides read 0.45 to 0.75, and no oxide of Hf or Zr could be checked. Other temperatures are nearly unchecked, and the cold values can be much lower still, as Si₃N₄'s was at 100 K.", "at_300_k_w_per_m_k": 0.686, "along_x_y_and_z_at_300_k_w_per_m_k": [0.607, 0.698, 0.752], "by_temperature_w_per_m_k": {"100 K": 0.366, "150 K": 0.491, "200 K": 0.577, "250 K": 0.638, "300 K": 0.686, "400 K": 0.752, "500 K": 0.796, "600 K": 0.825}}, "dielectric_response": {"method": "Perturbation theory in r²SCAN+rVV10 by our DFT code, on a shifted 2×2×2 mesh, with the ions' part from the harmonic modes at Γ. One soft mode can dominate that part in a cell.", "known_error": "These weren't themselves checked against measurements. In 356 oxide cells both constants were a median 2% above those of a method in VASP, whose static constant erred by about 25% against measured oxides. That one was 1.6 to 1.8 times too high for five of nine films with much La or Zr, and only 0.4 to 0.6 of the four highest measured constants, those of Nb₂O₅, SrTa₂O₆, LaLuO₃ and a bismuth borate.", "electronic_dielectric_constant": 2.24, "static_dielectric_constant": 4.34, "mean_born_charges_e": {"Ca": 2.36, "O": -1.56, "P": 3.37, "Si": 3.13}}, "run_times": ["r²SCAN+rVV10 relaxation, perturbation theory with a field and Allen–Feldman sums in our DFT code (101 atoms): 528 s on 16 vCPUs (AMD EPYC)."]}